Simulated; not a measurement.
{"formula": "Fr2NaPuCl6", "space_group": "Fm-3m", "property": "effective masses", "method": {"name": "r²SCAN+rVV10 without spin–orbit coupling or phonons, as the bare bands' conductivity masses, averaged over each edge's carriers at 300 K", "program": "The DFT code and BoltzTraP2 26.3.1"}, "notes": ["The distance to the next band is the least at one k-point, among the states within 0.1 eV of the edge.", "The masses are averaged over magnetic domains.", "The moments are held in their order, which a real crystal may have lost at 300 K. Another order, even of nearly the same energy, can halve or double a heavy mass.", "Values are capped at 50 mₑ. A heavier mass is only rough, and the interpolation's noise can make it far too light.", "In reality an actinide's 5f bands are much changed by spin–orbit coupling and by correlation, which are left out, so the figures for any edge that is made of them are only a rough guide.", "The remaining notes are on the crystal's structure and ground state.", "Nearly all the compounds of Fr from which the hull is built are copies of like elements' compounds, so a missing competing phase is likelier than usual.", "A partly filled 5f shell has several states in r²SCAN, and a calculation can end in one that is up to 0.1 eV per atom above the lowest, with another gap and another ranking of the magnetic orders.", "r²SCAN puts the filled 5f levels of plutonium too high and the empty ones too low, so the real gap may be much wider than r²SCAN's, as it was by 1.5 to 2 eV in our tests of three dioxides. Spin–orbit coupling, which is left out, splits the 5f bands of plutonium, and may change the band gap markedly.", "r²SCAN+rVV10 can choose the wrong magnetic order, or give one to a crystal that really has none."], "caution": "Some of these results are doubtful; see the notes after them.", "values": {"electron_mass_mₑ": 38, "electron_density_of_states_mass_mₑ": 18, "effective_density_of_conduction_states_at_300_K_per_cm3": 2e+21, "distance_to_the_next_conduction_band_of_its_spin_eV": 0.0, "hole_mass_mₑ": "over 50", "hole_density_of_states_mass_mₑ": 24, "effective_density_of_valence_states_at_300_K_per_cm3": 2.9e+21, "distance_to_the_next_valence_band_of_its_spin_eV": 0.22}, "structure": {"cell": {"a": 10.828}, "sites": [["Fr", "8c", 0.25, 0.25, 0.25], ["Na", "4a", 0, 0, 0], ["Pu", "4b", 0.5, 0.5, 0.5], ["Cl", "24e", 0.2506, 0, 0]], "relaxed_in": "r²SCAN+rVV10", "starting_structure": "a guess, made by putting other elements into another crystal's structure, with its cell estimated from like compounds, by learned potentials and a fit to DFT's volumes"}, "ground_state": {"method": "r²SCAN+rVV10", "program": "dft", "energy_above_hull_meV_per_atom": 0, "magnetic_order": "antiferromagnetic", "kind_of_order_is_decided_in_this_method": false}, "notes_on_the_results": {"notes": ["Holes: 12000 mₑ in all directions. Their density-of-states mass, with all bands and valleys, is 23.9 mₑ. At the edge's own wavevector, the next band of its spin lies 0.27 eV lower. Among the states within 0.1 eV of the edge, that vertical distance falls to about 0.22 eV.", "The gap of these bands, 1.15 eV, is well under HSE06's, 3.77, so their edges may be other states than the real ones, or have other shapes.", "The magnetic cell is twice as large as the crystal's primitive cell. That folds the bands, so the next band can be the same one, brought from another wavevector.", "The remaining notes are on the crystal's structure and ground state.", "The ground state's moments on plutonium are the spins alone, without the orbital moments that spin–orbit coupling brings. The real moments on plutonium, and their order, may be quite different, or they may vanish.", "The magnetic order is undecided, since the states that were compared may fill their orbitals differently.", "In its magnetic order, a distortion strains the crystal by up to 0.2%, which is averaged out in the structure that is given."], "on_the_method": {"known_error": "We have no test on magnets or on bands as narrow as its electrons' and holes', whose masses depend strongly on the functional, and whose real carriers often hop as small polarons."}}, "run_times": {"this_property": ["r²SCAN+rVV10 single point with band energies, 5 runs (20 atoms, 64 k-points, spin-polarised): from 40 s (bands at 1 k-point) to 6.5 min (bands at 320 k-points) on 16 vCPUs (Intel Xeon), summing to 13 min.", "BoltzTraP2, band interpolation and Boltzmann transport (20 atoms, 10 bands, 40 irreducible k-points): 3 s on 4 vCPUs (Intel Xeon).", "Together these used 3.5 vCPU-hours."]}}